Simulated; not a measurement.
{"formula": "Sc2Ga", "space_group": "P6_3/mmc", "property": "orbital make-up of the electronic states", "method": {"name": "r²SCAN, with Löwdin's projections of the states", "program": "our DFT code", "known_error": "In our tests on 61 crystals, our DFT code and VASP agreed within 0.05 eV on a centre and 1 point on a share nine times in ten, but another choice of orbitals often changes a share by 10 to 60% of itself, and typically moves a centre by 0.1 eV, or by 0.3 for an early metal's d and 0.7 for a metal's p."}, "notes": ["Our DFT code projects the states on free atoms' orbitals, made orthogonal by Löwdin's method, and our own script averages over energy, so counts and shares are approximate.", "A shell's centre is the mean energy of the middle 80% of its filled states, over all its element's atoms, and its marks are the means around their 10% and 90% points. Its count includes its share of the bonds, so a formally empty shell has one too.", "Energies are from the Fermi level, and states are counted down to −17 eV. A shell may have gaps between its marks, so its centre is a mean and needn't be a level. Weight in a distant band can pull a mark far out, and the centre too.", "Densities of states are of both spins, and are converged to about 5%, except beside narrow peaks and in dips. Those at the Fermi level are averaged over about 0.1 eV, so beside a steep edge they take in its tail.", "The rest of the states lies in shells that aren't named, such as most elements' outer s, or in no orbital, as between the atoms. Most metals' empty p shells aren't projected on, so their neighbours' counts and shares take in part of that weight.", "The d shell of Sc is wide enough to take in part of the neighbours' states, so its weight in the filled states and at the Fermi level can be too high."], "caution": "The crystal's structure or ground state is in some doubt; see the notes after the results.", "values": {"filled_shells": {"Sc 3d": {"electrons_per_atom": 1.8, "centre_eV": -1.36, "lower_mark_eV": -4.3, "upper_mark_eV": -0.2}, "Ga 4s": {"electrons_per_atom": 1.3, "centre_eV": -6.47, "lower_mark_eV": -7.4, "upper_mark_eV": -4.5}, "Ga 4p": {"electrons_per_atom": 2.8, "centre_eV": -1.92, "lower_mark_eV": -3.6, "upper_mark_eV": -0.8}}, "states_at_the_fermi_level_per_eV_per_atom": 0.82, "mean_states_per_eV_per_atom_in_ranges_from_the_fermi_level": {"−1.5 to 0 eV": 0.79, "−0.3 to 0 eV": 0.75, "0 to 0.3 eV": 0.78, "0 to 1.5 eV": 0.87}, "shares_at_the_fermi_level_percent": {"Sc 3d": 89, "Ga 4p": 6, "the rest": 5}, "states_at_the_fermi_level_per_eV_per_atom_of_its_element": {"Sc 3d": 1.08, "Ga 4s": 0.005, "Ga 4p": 0.14}}, "structure": {"cell": {"a": 4.799, "c": 6.116}, "sites": [["Sc", "2a", 0, 0, 0], ["Sc", "2c", "1/3", "2/3", 0.25], ["Ga", "2d", "1/3", "2/3", 0.75]], "relaxed_in": "r²SCAN", "starting_structure": "a calculated one from the Open Quantum Materials Database"}, "ground_state": {"method": "r²SCAN", "program": "our DFT code", "energy_above_hull_meV_per_atom": 0, "magnetic_order": "ferromagnetic", "kind_of_order_is_decided_in_this_method": false}, "notes_on_the_results": {"notes": ["Within 1.5 eV of the Fermi level the density of states, per eV and atom and averaged over about 0.1 eV, is highest (1.37) at −1.00 eV. It stays above half of that from −1.88 to −0.78 eV, which reaches beyond those 1.5 eV. Within 1.5 eV of the Fermi level it is lowest (0.38) at −0.50 eV.", "The remaining notes are on the crystal's structure and ground state.", "The crystal's relaxation began in space group Pnma with 12 atoms in the primitive cell, and ended within 0.03 Å of the higher symmetry of space group P6_3/mmc.", "The magnetic order is undecided, since the lowest states are too close to rank with confidence. DFT often gives a metal weak moments that the real one lacks, so this one's may not be real."]}, "run_times": {"this_property": ["Our DFT code, r²SCAN single point with density of states (12 atoms, 240 k-points, 1,232-point k-mesh for the density of states, spin-polarised): 67 s on 16 vCPUs (AMD EPYC)."]}}